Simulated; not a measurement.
{"formula": "Sr2BN2F", "space_group": "Pnma", "property": "surface energy and band edges", "of": {"face": "(0 0 1)", "termination": "Sr, with N at 0.47 Å beneath it as cut"}, "method": {"name": "r²SCAN on a slab, with HSE06 for the band edges that are marked so", "program": "dft", "known_error": "In our tests on ten faces, ionisation energies were on average 0.4 eV off in HSE06 and 0.8 in r²SCAN, and up to 1.1 and 1.7 too low (MgO), and seven faces' affinities 0.3 and 0.4 eV off on average, and up to 0.9 and 1.2; the surface energy is untested."}, "notes": ["The band edges are the crystal's own, and leave out the face's states in the gap.", "The cut breaks 15.6 Sr–N (2.61 to 2.76 Å) and 5.2 Sr–F (2.52 Å) bonds per nm², for the two new faces together.", "The slab is bare and stoichiometric. A learned potential (PET-OMat) chose its cut and starting positions, from which r²SCAN relaxed it, with its middle held. A reconstruction may have been missed.", "The remaining notes are on the crystal's structure and ground state.", "The gap in r²SCAN is typically 20 to 30% too narrow, by our tests."], "caution": "Some of these results are doubtful; see the notes after them.", "structure": {"cell": {"a": 9.865, "b": 3.908, "c": 10.197}, "sites": [["Sr", "4c", 0.0262, 0.25, 0.1616], ["Sr", "4c", 0.1767, 0.25, 0.5201], ["B", "4c", 0.2289, 0.25, 0.8276], ["N", "4c", 0.1472, 0.25, 0.9337], ["N", "4c", 0.3173, 0.25, 0.7293], ["F", "4c", 0.4538, 0.25, 0.1005]], "relaxed_in": "r²SCAN", "starting_structure": "a measured one from the Crystallography Open Database", "slab": {"atoms": 72, "thickness_A": 30.6, "surface_cell": {"a": 3.91, "b": 9.86, "gamma": 90.0}}}, "values": {"surface_energy_J_per_m2": 0.88, "ionisation_energy_eV": 4.41, "electron_affinity_eV": 1.36, "ionisation_energy_hse06_eV": 4.91, "electron_affinity_hse06_eV": 1.17, "gap_at_face_eV": 2.52, "filled_surface_states_above_valence_top_eV": 0.4, "empty_surface_states_below_conduction_bottom_eV": 0.13, "tensile_surface_stress_averaged_over_directions_N_per_m": 0.2, "outer_atoms_move_out_from_slab_middle_A": {"Sr": -0.2}}, "ground_state": {"method": "r²SCAN", "program": "dft", "energy_above_hull_meV_per_atom": 0, "magnetic_order": "none"}, "notes_on_the_results": {"notes": ["Relaxing moves F atoms by up to 2.1 Å, so the values are of a face that has rearranged, and may no longer end as it was cut.", "The lowest of the face's empty states lies only 1.49 eV under the vacuum level, and so may reach well outside the face."]}, "run_times": {"this_property": ["The learned potential PET-OMat, first guess at the structure, which DFT may not use (24 atoms): 8 s on 4 vCPUs (AMD EPYC).", "The learned potential PET-OMat, screening and relaxations of candidate slabs, 3 runs (at most 128 atoms): from 1.9 min (1 face) to 7.8 min (14 faces) on 16 vCPUs (Intel Xeon), summing to 12 min.", "r²SCAN relaxation in a fixed cell, 6 runs (cell with vacuum): from 29 s (48 atoms, 10 k-points, 8 steps) to 92 s (144 atoms, 4 k-points, 6 steps) on 16 vCPUs (AMD EPYC), summing to 5.0 min.", "r²SCAN single point, 9 runs (cell with vacuum): from 16 s (48 atoms, 8 k-points) to 80 s (144 atoms, 4 k-points) on 16 vCPUs (AMD EPYC), summing to 5.7 min.", "r²SCAN single point, 3 runs (24 atoms): from 14 s (36 k-points) to 16 s (32 k-points) on 4 vCPUs (AMD EPYC), summing to 45 s.", "r²SCAN single point with band energies, 3 runs (cell with vacuum): from 63 s (72 atoms, 12 k-points, bands at 21 k-points) to 2.8 min (144 atoms, 4 k-points, bands at 12 k-points) on 16 vCPUs (AMD EPYC), summing to 5.0 min.", "r²SCAN single point with band energies, 2 runs (24 atoms, bands at 1 k-point): 13 s (12 k-points) and 23 s (24 k-points) on 4 vCPUs.", "HSE06 single point (24 atoms, 12 k-points): 19 s on 16 vCPUs (AMD EPYC).", "HSE06 single point, 3 runs (cell with vacuum): from 11 min (48 atoms, 8 k-points) to 41 min (96 atoms, 2 k-points) on 16 vCPUs (AMD EPYC), summing to 65 min.", "Together these used 25 vCPU-hours.", "These runs were for 3 cuts of its faces together."]}}